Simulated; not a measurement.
{"material": "amorphous Ti₀.₈Ca₀.₂O₁.₈ on Si", "family": "amorphous insulators on silicon, germanium and other cubic channels", "design": {"channel": "Si", "host": "Ti", "guest": "Ca", "share": 0.2, "nitrogen": 0}, "what": "one periodic stack of amorphous Ti₀.₈Ca₀.₂O₁.₈ and Si(001), with two interfaces", "formula": "Ca8Ti32O88Si88", "method": "A stack is periodic, with two abrupt interfaces on Si(001), and has no native oxide, interlayer, hydrogen or fixed charge. The insulator has just enough extra anions to take the electrons of the faces' cut bonds. The insulator was melted and quenched between the faces by the learned potential PET-MAD, with every mass set to 25 u, under restraints that keep the channel whole, its back bonds free of anions, the anions apart and the film unpolarised. Then r²SCAN relaxed it for up to about eight steps at one k-point, with the channel's inner planes held, and lined up the two sides by the potentials at their atoms. The insulator's edges are medians over 6 cells of the glass alone, which PET-MAD quenched and r²SCAN relaxed. They are from PBE0 with 1/ε∞ of exact exchange, in one snapshot of PET-MAD's zero-point and 300 K vibrations. The channel's edges are HSE06's at r²SCAN's lattice, with the valence edge raised as spin–orbit coupling raises r²SCAN's. The code is our DFT code, but for the channel's lattice and spin–orbit shift and the glass's ε∞, which are VASP's.", "check_against_measurements": {"summary": "This method failed its check, against internal photoemission from one group on 12 channels and photoemission from seven groups on silicon. Between channels, a change in the insulator's conduction edge over the channel's valence edge was 0.68 eV off (root mean square), where 0.5 was allowed and predicting no change gives 0.70. A change of insulator was 0.69 eV off for electrons, against 0.64, and 0.87 for holes, against 0.92. Without silica, both were about twice as far off as predicting no change. Against internal photoemission, the conduction edges of insulators other than silica lay 0.5 eV too low on silicon, on average, and 0.5 eV too high on germanium. Barriers for holes were 0.7 eV too high on average, and Al₂O₃'s and HfO₂'s on silicon 0.9 to 2.3 eV too high. Nine of the alloy channels weren't compared, SiGe among them. The channel's gap, which the barrier for electrons subtracts, is unchecked, as are the density, the permittivity and the bonds.", "properties": {}}, "caveats": ["The potential feels no long-range field, and it sets where the ions near the interface end up, and so the interface's dipole. Melting eight pairs again in r²SCAN moved their mean barriers by up to 0.7 eV, and the standard errors leave that out.", "A stack has a gap if r²SCAN gives it over 0.3 eV at its one k-point. The others are averaged in, and the mean is unsound if they are the majority.", "By our own rule, a cell is partly crystallised if its cations' strongest Bragg peak is over half a perfect crystal's. Glassy ones have 0.15 to 0.4 of it, and some lie between.", "The hybrid's gaps of these glasses can miss those of real films by about 2 eV either way. Silica's is 9.9 eV against a measured 8.9 (Afanas'ev and Stesmans, 2000)."], "against_photoemission": "This very pair wasn't compared. In the check's TiO₂ on Si, the barrier for holes is 1.13 eV above one group's measured value. This design may miss by another amount.", "this_stack": {"electron_barrier_ev": 0.387, "hole_barrier_ev": 3.421, "r2scan_gap_at_one_k_point_ev": 0.461}, "mean_of_all_stacks": {"electron_barrier_ev": 0.418, "hole_barrier_ev": 3.389, "percent_with_a_gap": 70.0}, "partly_crystallised": false, "strongest_bragg_peak_of_the_cations": 0.226, "mean_atom_of_the_channel_faces": {"bonds_to_insulator_anions": 2.0, "bonds_to_insulator_cations": 0.0, "bonds_along_the_face": 0.0, "share_with_under_four_bonds": 0.0}, "largest_force_left_ev_angstrom": 0.083, "quench_ps": 14.1, "structure_from_learned_potential": {"lattice_angstrom": [[10.88, 0.0, 0.0], [0.0, 10.88, 0.0], [0.0, 0.0, 30.411]], "sites_fractional": [["Si", 0.0237, 0.0309, 0.4557], ["Si", 0.2409, 0.2319, 0.4496], ["Si", 0.0259, 0.519, 0.449], ["Si", 0.233, 0.725, 0.4523], ["Si", 0.5299, 0.0224, 0.4454], ["Si", 0.7212, 0.2403, 0.4461], ["Si", 0.5241, 0.5305, 0.4486], ["Si", 0.7407, 0.7344, 0.4426], ["Si", 0.1331, 0.3762, 0.4047], ["Si", 0.3775, 0.1231, 0.4033], ["Si", 0.1245, 0.877, 0.4097], ["Si", 0.3738, 0.6275, 0.4041], ["Si", 0.6176, 0.3796, 0.4019], ["Si", 0.8773, 0.1302, 0.4071], ["Si", 0.6326, 0.8794, 0.4005], ["Si", 0.8846, 0.6229, 0.4021], ["Si", 0.0017, 0.2534, 0.36], ["Si", 0.2491, 0.9966, 0.3602], ["Si", 0.0042, 0.7554, 0.3594], ["Si", 0.2535, 0.5005, 0.3585], ["Si", 0.4972, 0.2509, 0.3577], ["Si", 0.7579, 0.006, 0.3582], ["Si", 0.4995, 0.7533, 0.3585], ["Si", 0.7524, 0.4999, 0.3583], ["Si", 0.125, 0.125, 0.313], ["Si", 0.375, 0.375, 0.313], ["Si", 0.125, 0.625, 0.313], ["Si", 0.375, 0.875, 0.313], ["Si", 0.625, 0.125, 0.313], ["Si", 0.875, 0.375, 0.313], ["Si", 0.625, 0.625, 0.313], ["Si", 0.875, 0.875, 0.313], ["Si", 0.0, 0.0, 0.2683], ["Si", 0.25, 0.25, 0.2683], ["Si", 0.0, 0.5, 0.2683], ["Si", 0.25, 0.75, 0.2683], ["Si", 0.5, 0.0, 0.2683], ["Si", 0.75, 0.25, 0.2683], ["Si", 0.5, 0.5, 0.2683], ["Si", 0.75, 0.75, 0.2683], ["Si", 0.125, 0.375, 0.2236], ["Si", 0.375, 0.125, 0.2236], ["Si", 0.125, 0.875, 0.2236], ["Si", 0.375, 0.625, 0.2236], ["Si", 0.625, 0.375, 0.2236], ["Si", 0.875, 0.125, 0.2236], ["Si", 0.625, 0.875, 0.2236], ["Si", 0.875, 0.625, 0.2236], ["Si", 0.0, 0.25, 0.1789], ["Si", 0.25, 0.0, 0.1789], ["Si", 0.0, 0.75, 0.1789], ["Si", 0.25, 0.5, 0.1789], ["Si", 0.5, 0.25, 0.1789], ["Si", 0.75, 0.0, 0.1789], ["Si", 0.5, 0.75, 0.1789], ["Si", 0.75, 0.5, 0.1789], ["Si", 0.125, 0.125, 0.1342], ["Si", 0.375, 0.375, 0.1342], ["Si", 0.125, 0.625, 0.1342], ["Si", 0.375, 0.875, 0.1342], ["Si", 0.625, 0.125, 0.1342], ["Si", 0.875, 0.375, 0.1342], ["Si", 0.625, 0.625, 0.1342], ["Si", 0.875, 0.875, 0.1342], ["Si", 0.9951, 0.0007, 0.0898], ["Si", 0.2547, 0.2502, 0.088], ["Si", 0.0002, 0.5001, 0.0916], ["Si", 0.2438, 0.7586, 0.088], ["Si", 0.4929, 0.0038, 0.086], ["Si", 0.7442, 0.2536, 0.089], ["Si", 0.4997, 0.5003, 0.0861], ["Si", 0.748, 0.7498, 0.0885], ["Si", 0.1273, 0.3801, 0.0472], ["Si", 0.3661, 0.1306, 0.0359], ["Si", 0.1137, 0.8846, 0.0411], ["Si", 0.3656, 0.629, 0.0442], ["Si", 0.6288, 0.375, 0.0386], ["Si", 0.8658, 0.1219, 0.0463], ["Si", 0.6233, 0.8755, 0.0435], ["Si", 0.8737, 0.6166, 0.0464], ["Si", 0.9985, 0.2501, 0.0086], ["Si", 0.1958, 0.042, 0.9926], ["Si", 0.0019, 0.7315, 0.0013], ["Si", 0.2143, 0.53, 0.9998], ["Si", 0.5219, 0.2338, 0.991], ["Si", 0.7261, 0.0203, 0.9977], ["Si", 0.5012, 0.7434, 0.0007], ["Si", 0.7997, 0.4618, 0.9975], ["O", 0.071, 0.6322, 0.6154], ["O", 0.443, 0.0935, 0.7799], ["O", 0.4952, 0.284, 0.9416], ["O", 0.7306, 0.9834, 0.5394], ["O", 0.6495, 0.0908, 0.6274], ["O", 0.3686, 0.3893, 0.8718], ["Ti", 0.0083, 0.7593, 0.7539], ["O", 0.0425, 0.3513, 0.8008], ["O", 0.1104, 0.6339, 0.9876], ["Ti", 0.7583, 0.6017, 0.6965], ["Ca", 0.2513, 0.7485, 0.8246], ["O", 0.5871, 0.6348, 0.9793], ["Ca", 0.2986, 0.0751, 0.648], ["O", 0.7588, 0.3144, 0.4897], ["O", 0.7017, 0.7329, 0.902], ["O", 0.9623, 0.4516, 0.4902], ["Ti", 0.7376, 0.8081, 0.5477], ["O", 0.8437, 0.4743, 0.8381], ["O", 0.4857, 0.1034, 0.6888], ["O", 0.9538, 0.8296, 0.8755], ["Ti", 0.9355, 0.9223, 0.8278], ["O", 0.5409, 0.8294, 0.7694], ["O", 0.2395, 0.7118, 0.902], ["Ca", 0.1611, 0.4742, 0.7302], ["O", 0.6221, 0.1334, 0.4622], ["O", 0.4011, 0.6138, 0.7953], ["O", 0.6062, 0.6067, 0.6713], ["O", 0.9043, 0.3529, 0.9847], ["O", 0.6697, 0.6482, 0.753], ["Ti", 0.4943, 0.6526, 0.7463], ["O", 0.4311, 0.8996, 0.5758], ["O", 0.4715, 0.4901, 0.7266], ["O", 0.7485, 0.4913, 0.5572], ["O", 0.5072, 0.3412, 0.6548], ["O", 0.3529, 0.159, 0.5805], ["Ti", 0.2535, 0.812, 0.7019], ["O", 0.1946, 0.1422, 0.7193], ["O", 0.0068, 0.6077, 0.7851], ["O", 0.3786, 0.8938, 0.8667], ["O", 0.9192, 0.7735, 0.9596], ["O", 0.4866, 0.9647, 0.4927], ["Ti", 0.3219, 0.8527, 0.9191], ["O", 0.9671, 0.0893, 0.8538], ["Ti", 0.8904, 0.3598, 0.6798], ["Ti", 0.1501, 0.4809, 0.6231], ["O", 0.1337, 0.132, 0.462], ["O", 0.8466, 0.743, 0.7091], ["O", 0.6429, 0.4419, 0.8902], ["Ca", 0.5048, 0.7694, 0.6327], ["O", 0.9773, 0.0011, 0.5056], ["Ti", 0.4995, 0.9936, 0.7328], ["O", 0.6829, 0.2302, 0.7253], ["Ti", 0.8643, 0.3776, 0.5328], ["O", 0.2101, 0.5354, 0.8415], ["Ti", 0.6169, 0.5993, 0.9214], ["Ti", 0.3471, 0.3004, 0.5534], ["O", 0.7782, 0.517, 0.9476], ["Ti", 0.5303, 0.3224, 0.8822], ["Ti", 0.709, 0.8292, 0.7472], ["Ti", 0.622, 0.2257, 0.6681], ["O", 0.7769, 0.9723, 0.9506], ["O", 0.2968, 0.3423, 0.7717], ["Ti", 0.3786, 0.4432, 0.8113], ["O", 0.8891, 0.9792, 0.6064], ["Ca", 0.5491, 0.9761, 0.8344], ["O", 0.8448, 0.5438, 0.6471], ["Ti", 0.2963, 0.5457, 0.8987], ["O", 0.8483, 0.8316, 0.7852], ["Ti", 0.7799, 0.1449, 0.8596], ["Ti", 0.0228, 0.4933, 0.8308], ["Ti", 0.5698, 0.4929, 0.5551], ["Ti", 0.2904, 0.1689, 0.7676], ["Ti", 0.847, 0.4275, 0.8962], ["O", 0.9815, 0.44, 0.5771], ["O", 0.4019, 0.7134, 0.7], ["O", 0.8759, 0.7309, 0.569], ["O", 0.1831, 0.1361, 0.8098], ["O", 0.5847, 0.7315, 0.539], ["O", 0.1591, 0.6865, 0.7305], ["O", 0.766, 0.2986, 0.6473], ["O", 0.2564, 0.8554, 0.646], ["O", 0.8319, 0.2613, 0.898], ["O", 0.2624, 0.4807, 0.9523], ["O", 0.0874, 0.0633, 0.647], ["Ca", 0.7145, 0.3999, 0.7841], ["O", 0.7667, 0.9715, 0.8588], ["O", 0.5274, 0.3785, 0.8153], ["O", 0.0075, 0.468, 0.8927], ["O", 0.0706, 0.8882, 0.708], ["O", 0.0929, 0.1529, 0.9825], ["O", 0.4921, 0.5084, 0.5001], ["O", 0.4374, 0.8229, 0.9615], ["O", 0.3062, 0.7678, 0.4965], ["O", 0.9386, 0.2256, 0.7125], ["O", 0.4572, 0.6022, 0.9013], ["O", 0.0557, 0.4084, 0.6671], ["Ti", 0.8258, 0.8419, 0.9153], ["O", 0.6083, 0.1749, 0.8641], ["Ti", 0.7994, 0.1171, 0.7447], ["O", 0.3384, 0.9345, 0.7295], ["Ti", 0.743, 0.9621, 0.6454], ["O", 0.8203, 0.458, 0.7232], ["O", 0.844, 0.0175, 0.6955], ["O", 0.8137, 0.2106, 0.8037], ["O", 0.9634, 0.0564, 0.7697], ["O", 0.3053, 0.2793, 0.4944], ["Ti", 0.4456, 0.827, 0.5257], ["Ca", 0.5493, 0.0915, 0.5578], ["Ca", 0.05, 0.8514, 0.6275], ["O", 0.5184, 0.3322, 0.558], ["O", 0.6217, 0.1223, 0.9856], ["O", 0.8798, 0.2171, 0.5546], ["O", 0.6312, 0.8914, 0.693], ["O", 0.6809, 0.0063, 0.7652], ["O", 0.0766, 0.8477, 0.7996], ["O", 0.4882, 0.5577, 0.6013], ["Ti", 0.9109, 0.5818, 0.5948], ["O", 0.7869, 0.7871, 0.4889], ["O", 0.6336, 0.6321, 0.4502], ["Ti", 0.4594, 0.4964, 0.6658], ["O", 0.232, 0.9772, 0.9464], ["Ti", 0.0394, 0.0652, 0.7009], ["Ti", 0.8796, 0.0536, 0.5523], ["Ti", 0.0185, 0.1787, 0.8072], ["O", 0.2829, 0.5031, 0.661], ["O", 0.6913, 0.8365, 0.6107], ["O", 0.1268, 0.6231, 0.4653], ["O", 0.2378, 0.3997, 0.5808]]}, "structure_after_r2scan": {"lattice_angstrom": [[10.88, 0.0, 0.0], [0.0, 10.88, 0.0], [0.0, 0.0, 30.411]], "sites_fractional": [["Si", 0.0267, 0.0278, 0.4528], ["Si", 0.2381, 0.2322, 0.4481], ["Si", 0.0199, 0.5175, 0.4462], ["Si", 0.2277, 0.7196, 0.4514], ["Si", 0.5216, 0.0153, 0.4445], ["Si", 0.7159, 0.2336, 0.4448], ["Si", 0.5215, 0.5288, 0.4475], ["Si", 0.7383, 0.7297, 0.4408], ["Si", 0.1303, 0.3749, 0.404], ["Si", 0.3739, 0.1216, 0.4029], ["Si", 0.1245, 0.8739, 0.4087], ["Si", 0.3705, 0.6246, 0.404], ["Si", 0.6161, 0.3773, 0.4017], ["Si", 0.876, 0.1272, 0.4072], ["Si", 0.6285, 0.8755, 0.4005], ["Si", 0.8824, 0.6227, 0.4], ["Si", 0.9995, 0.2513, 0.3595], ["Si", 0.2476, 0.995, 0.3593], ["Si", 0.0035, 0.7549, 0.3583], ["Si", 0.2515, 0.4987, 0.3578], ["Si", 0.4961, 0.2489, 0.3573], ["Si", 0.7551, 0.0036, 0.3583], ["Si", 0.4968, 0.7502, 0.3581], ["Si", 0.7502, 0.498, 0.3576], ["Si", 0.125, 0.125, 0.313], ["Si", 0.375, 0.375, 0.313], ["Si", 0.125, 0.625, 0.313], ["Si", 0.375, 0.875, 0.313], ["Si", 0.625, 0.125, 0.313], ["Si", 0.875, 0.375, 0.313], ["Si", 0.625, 0.625, 0.313], ["Si", 0.875, 0.875, 0.313], ["Si", 0.0, 0.0, 0.2683], ["Si", 0.25, 0.25, 0.2683], ["Si", 0.0, 0.5, 0.2683], ["Si", 0.25, 0.75, 0.2683], ["Si", 0.5, 0.0, 0.2683], ["Si", 0.75, 0.25, 0.2683], ["Si", 0.5, 0.5, 0.2683], ["Si", 0.75, 0.75, 0.2683], ["Si", 0.125, 0.375, 0.2236], ["Si", 0.375, 0.125, 0.2236], ["Si", 0.125, 0.875, 0.2236], ["Si", 0.375, 0.625, 0.2236], ["Si", 0.625, 0.375, 0.2236], ["Si", 0.875, 0.125, 0.2236], ["Si", 0.625, 0.875, 0.2236], ["Si", 0.875, 0.625, 0.2236], ["Si", 0.0, 0.25, 0.1789], ["Si", 0.25, 0.0, 0.1789], ["Si", 0.0, 0.75, 0.1789], ["Si", 0.25, 0.5, 0.1789], ["Si", 0.5, 0.25, 0.1789], ["Si", 0.75, 0.0, 0.1789], ["Si", 0.5, 0.75, 0.1789], ["Si", 0.75, 0.5, 0.1789], ["Si", 0.125, 0.125, 0.1342], ["Si", 0.375, 0.375, 0.1342], ["Si", 0.125, 0.625, 0.1342], ["Si", 0.375, 0.875, 0.1342], ["Si", 0.625, 0.125, 0.1342], ["Si", 0.875, 0.375, 0.1342], ["Si", 0.625, 0.625, 0.1342], ["Si", 0.875, 0.875, 0.1342], ["Si", 0.9976, 0.9984, 0.0901], ["Si", 0.2574, 0.248, 0.0886], ["Si", 0.0033, 0.4971, 0.0921], ["Si", 0.2464, 0.7567, 0.0886], ["Si", 0.495, 0.0027, 0.0864], ["Si", 0.7468, 0.251, 0.0891], ["Si", 0.5034, 0.4983, 0.0866], ["Si", 0.7505, 0.7474, 0.089], ["Si", 0.1317, 0.3776, 0.0478], ["Si", 0.3709, 0.1297, 0.0363], ["Si", 0.1199, 0.8844, 0.0418], ["Si", 0.3702, 0.6274, 0.0453], ["Si", 0.6332, 0.3735, 0.0385], ["Si", 0.8695, 0.1198, 0.0466], ["Si", 0.6276, 0.8751, 0.0443], ["Si", 0.8765, 0.6135, 0.0471], ["Si", 0.0036, 0.2473, 0.0096], ["Si", 0.2025, 0.0417, 0.9937], ["Si", 0.0132, 0.7254, 0.0054], ["Si", 0.2232, 0.5257, 0.0015], ["Si", 0.5287, 0.23, 0.9923], ["Si", 0.7308, 0.0177, 0.9985], ["Si", 0.5042, 0.7445, 0.0027], ["Si", 0.8065, 0.4573, 0.9985], ["O", 0.0883, 0.6159, 0.6127], ["O", 0.4365, 0.091, 0.7723], ["O", 0.5016, 0.2815, 0.9427], ["O", 0.7436, 0.9789, 0.5361], ["O", 0.665, 0.102, 0.619], ["O", 0.3746, 0.3895, 0.8746], ["Ti", 0.0362, 0.7828, 0.7592], ["O", 0.0367, 0.3571, 0.7955], ["O", 0.1193, 0.6293, 0.9898], ["Ti", 0.7734, 0.61, 0.6897], ["Ca", 0.2705, 0.751, 0.8252], ["O", 0.5914, 0.6342, 0.9819], ["Ca", 0.3176, 0.0252, 0.6302], ["O", 0.7364, 0.2999, 0.4918], ["O", 0.7102, 0.7292, 0.9037], ["O", 0.9412, 0.4484, 0.4845], ["Ti", 0.7416, 0.8031, 0.5446], ["O", 0.8138, 0.4678, 0.8306], ["O", 0.5051, 0.1192, 0.6817], ["O", 0.9414, 0.8429, 0.8747], ["Ti", 0.9262, 0.9382, 0.8274], ["O", 0.544, 0.8402, 0.7617], ["O", 0.2474, 0.7195, 0.904], ["Ca", 0.1595, 0.4851, 0.7361], ["O", 0.616, 0.126, 0.4609], ["O", 0.4273, 0.6199, 0.7938], ["O", 0.6311, 0.6076, 0.6609], ["O", 0.9096, 0.3488, 0.9847], ["O", 0.6932, 0.6753, 0.7443], ["Ti", 0.5156, 0.6696, 0.7459], ["O", 0.4058, 0.8844, 0.5787], ["O", 0.5271, 0.4989, 0.7256], ["O", 0.7361, 0.4868, 0.5535], ["O", 0.52, 0.3522, 0.6515], ["O", 0.3719, 0.1422, 0.571], ["Ti", 0.2713, 0.7981, 0.698], ["O", 0.1976, 0.1531, 0.7236], ["O", 0.0053, 0.617, 0.7814], ["O", 0.3911, 0.8948, 0.8659], ["O", 0.935, 0.7621, 0.9613], ["O", 0.4818, 0.9657, 0.4941], ["Ti", 0.3328, 0.8588, 0.9192], ["O", 0.965, 0.0998, 0.8518], ["Ti", 0.8976, 0.3661, 0.6763], ["Ti", 0.1764, 0.4742, 0.6292], ["O", 0.132, 0.1325, 0.4618], ["O", 0.8473, 0.7629, 0.691], ["O", 0.6429, 0.4473, 0.8923], ["Ca", 0.5208, 0.7608, 0.6253], ["O", 0.9861, 0.9898, 0.5029], ["Ti", 0.5098, 0.0023, 0.7224], ["O", 0.6988, 0.2386, 0.7173], ["Ti", 0.8524, 0.3751, 0.5291], ["O", 0.2449, 0.5469, 0.8419], ["Ti", 0.6209, 0.6015, 0.9245], ["Ti", 0.3481, 0.2897, 0.5518], ["O", 0.7834, 0.5145, 0.9485], ["Ti", 0.5303, 0.3233, 0.8836], ["Ti", 0.7316, 0.8497, 0.7338], ["Ti", 0.6337, 0.234, 0.6599], ["O", 0.784, 0.9655, 0.9514], ["O", 0.3075, 0.3613, 0.7715], ["Ti", 0.3853, 0.4563, 0.8145], ["O", 0.9015, 0.9791, 0.6054], ["Ca", 0.5488, 0.9805, 0.8264], ["O", 0.8705, 0.5382, 0.6447], ["Ti", 0.3056, 0.5539, 0.9006], ["O", 0.8701, 0.8479, 0.7758], ["Ti", 0.7736, 0.1564, 0.8529], ["Ti", 0.9764, 0.4968, 0.8222], ["Ti", 0.5636, 0.4926, 0.5532], ["Ti", 0.2984, 0.1881, 0.7682], ["Ti", 0.8298, 0.4314, 0.8935], ["O", 0.9734, 0.4279, 0.5701], ["O", 0.4222, 0.7013, 0.6954], ["O", 0.8777, 0.7226, 0.5693], ["O", 0.1961, 0.1542, 0.8133], ["O", 0.5803, 0.7393, 0.5396], ["O", 0.1923, 0.7002, 0.742], ["O", 0.7784, 0.3104, 0.6405], ["O", 0.234, 0.8115, 0.6433], ["O", 0.8313, 0.2692, 0.8943], ["O", 0.2694, 0.4799, 0.9532], ["O", 0.1114, 0.0514, 0.6477], ["Ca", 0.6877, 0.3978, 0.7713], ["O", 0.7625, 0.9864, 0.8445], ["O", 0.5312, 0.3795, 0.8184], ["O", 0.9869, 0.4892, 0.8823], ["O", 0.0844, 0.8905, 0.7117], ["O", 0.0979, 0.1506, 0.9831], ["O", 0.4846, 0.5094, 0.4993], ["O", 0.4463, 0.8225, 0.9616], ["O", 0.3025, 0.7647, 0.4955], ["O", 0.9447, 0.2162, 0.7035], ["O", 0.4647, 0.6087, 0.9016], ["O", 0.0697, 0.4099, 0.67], ["Ti", 0.8373, 0.8298, 0.9214], ["O", 0.6053, 0.1755, 0.8617], ["Ti", 0.8097, 0.1263, 0.7396], ["O", 0.3596, 0.9399, 0.7042], ["Ti", 0.7516, 0.9695, 0.6391], ["O", 0.8309, 0.4634, 0.72], ["O", 0.8433, 0.0046, 0.6952], ["O", 0.8034, 0.2169, 0.7979], ["O", 0.9747, 0.0717, 0.7679], ["O", 0.3002, 0.2839, 0.4933], ["Ti", 0.4355, 0.8284, 0.5264], ["Ca", 0.5878, 0.1255, 0.5434], ["Ca", 0.0272, 0.8313, 0.6362], ["O", 0.5167, 0.3304, 0.5561], ["O", 0.6272, 0.118, 0.9842], ["O", 0.8776, 0.2082, 0.5494], ["O", 0.6293, 0.901, 0.6847], ["O", 0.6829, 0.0164, 0.7565], ["O", 0.0896, 0.8611, 0.8061], ["O", 0.482, 0.5574, 0.6004], ["Ti", 0.9337, 0.5746, 0.5912], ["O", 0.7901, 0.7798, 0.4872], ["O", 0.6334, 0.6275, 0.4515], ["Ti", 0.4784, 0.5062, 0.6666], ["O", 0.2416, 0.9812, 0.9466], ["Ti", 0.0586, 0.0707, 0.7003], ["Ti", 0.8927, 0.0474, 0.5491], ["Ti", 0.0332, 0.1865, 0.8067], ["O", 0.2982, 0.5038, 0.6687], ["O", 0.6973, 0.8444, 0.6063], ["O", 0.1207, 0.6185, 0.4657], ["O", 0.2436, 0.3747, 0.5882]]}, "definitions": "The barrier for holes is the channel's valence edge less the insulator's, and that for electrons is the insulator's conduction edge less the channel's. By our own rule, the glass's valence edge passes over one filled level for every 20 anions, which in oxides usually puts it 0.2 to 0.7 eV under the highest, and with nitrogen can put it further. Its conduction edge passes over up to as many empty levels that are spread over fewer than ten atoms.", "run_times": ["r²SCAN and HSE06 on the channel's crystal in our DFT code (8 atoms): 26 s on 16 vCPUs (Intel Xeon).", "melt, quench and vibrations of the glass with PET-MAD, 6 runs (112 atoms): 832 to 1,968 s each on 4 vCPUs (AMD EPYC, Intel Xeon).", "r²SCAN relaxation of the glass in our DFT code, 6 runs (112 atoms): 443 to 1,408 s each on 16 vCPUs (Intel Xeon).", "levels of the glass in our DFT code, once with HSE06 and twice with dielectric-dependent PBE0, 6 runs (112 atoms): 625 to 1,072 s each on 16 vCPUs (Intel Xeon).", "melt and quench of the insulator on the channel with PET-MAD, 10 runs (216 atoms): 428 to 1,258 s each on 16 vCPUs (AMD EPYC, Intel Xeon).", "r²SCAN relaxation of the stack in our DFT code, 10 runs (216 atoms): 122 to 504 s each on 16 vCPUs (AMD EPYC, Intel Xeon)."]}